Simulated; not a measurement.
{"material": "amorphous SiO₂/largely crystalline HfO₂ with an oxide layer of 75% Al and 25% Ag", "family": "dipole layers between amorphous silica and largely crystalline hafnia", "design": {"dopant": "Al", "codopant": "Ag", "share": 25}, "added_cations_1e14_per_cm2": {"Ag": 1.81, "Al": 5.44}, "method": "Learned potentials made this structure. NEP89 quenched the two films, and PET-MAD relaxed them, and then, with every mass set to 25 u, melted the middle of the stack at 5000 K, held it at 3200 K for 4.5 ps, cooled it to 1400 K in 9 ps and then to 100 K, and relaxed it. r²SCAN at 500 eV (PAW, Γ point, dipole correction) then relaxed it for up to 12 steps, towards 0.12 eV/Å. Atoms tagged 0 stayed where the potentials put them, and those tagged 2 moved as one body. The undoped stacks' and crystalline oxides' values were calculated beforehand in the DFT code, with the same PAW files. A threshold shift is the vacuum step of a blank, which is the same stack with a layer of HfO₂, less this stack's.", "check_against_measurements": "This method missed its check: for six elements, differences between mean shifts were 0.32 V off, where 0.25 was allowed and predicting no change gives 0.44. That supports a large change's direction, and not its size. The other quantities are unchecked. No measured shift was compared for Ag. Measured with Al alone, in other stacks: +40 mV for each 10¹⁴/cm² (Suarez-Segovia et al., IEEE Electron Device Letters), and +0.12 V for 0.56 nm of its oxide (Zheng et al., IEEE Transactions on Electron Devices, 2022).", "limits": "There is no silicon channel, gate metal or fixed charge, and the layer was put at the interface by hand. The potentials have no explicit long-range electrostatics. PET-MAD's energies favour large dipoles more than r²SCAN's do, so it probably exaggerates differences between layers. The slab's free faces can set its gap. The melt's height is fixed by an assumed volume for each oxide, which the added thickness mostly repeats.", "note": "This is one small glass. Its step scatters from glass to glass by 0.6 to 1.2 V, depending on the layer, so only the mean of many is a prediction. A state's shares are as the DFT code divides it among the atoms, and another division would give other shares.", "zero_of_the_shifts": "The blank only adds HfO₂ to HfO₂, which should shift nothing, yet its vacuum step lies 0.26 ± 0.05 V from that of the stack with no layer, for an unknown cause. So the zero of these shifts is unsure by about that much, and those from the blank were mostly more negative than the measured ones.", "threshold_shift_of_all_cells_V": {"mean": -0.353, "standard_error": 0.078, "cells": 125, "mean_from_the_stack_with_no_layer": -0.095}, "r2SCAN": {"vacuum_step_hafnia_less_silica_eV": -0.805, "slab_gap_eV": 3.182, "highest_filled_state_shares": {"Si": 0.0, "O": 0.96, "Hf": 0.04, "Ag": 0.0, "Al": 0.0}, "lowest_empty_state_shares": {"Si": 0.03, "O": 0.39, "Hf": 0.03, "Ag": 0.52, "Al": 0.03}, "threshold_shift_V": -0.588, "largest_force_left_eV_per_angstrom": 0.082, "dopants": {"Ag": {"effective_coordination_number": 4.15, "oxygen_bond_angstrom": 2.451, "share_of_its_oxygens_on_Si": 0.67, "share_of_its_oxygens_on_Hf": 0.33}, "Al": {"effective_coordination_number": 4.08, "oxygen_bond_angstrom": 1.776, "share_of_its_oxygens_on_Si": 0.32, "share_of_its_oxygens_on_Hf": 0.68}}, "Si_O_Si_bridges": 44, "oxygens_on_one_Si": 9, "O_O_bonds": 0}, "structure_from_the_learned_potentials": {"cell_angstrom": [10.5, 10.5, 28.0], "elements": "Si O O O O O O O O O Si Si O Si O O O O O Si O O Si Si Si O O Si O O O O O Si Si Si Si O O O Si O Si O O Si O Si O O O O O O O Si Si O O Si O Si Si O O Si O O O O O Si Hf Hf O Hf Hf O O O Hf O Hf O O O O O O O O O O O Hf Hf O O O O O O O O O O O Hf O O O Hf O Hf Hf O Hf O O Hf O Hf Hf O O Hf O O Hf O O Hf Hf O Hf O O O Hf O Hf O O Hf Ag O O O Al Ag O O O Al O Al Al O Al O O Al", "tags": "010010000000111110100001100110100011110101010110101010110010011000011110111212122212222222211122112221121221121212111212122211122111212111121221111111111111111111", "positions_angstrom": [[1.001, 0.464, 6.186], [0.957, 9.404, 9.869], [0.733, 9.462, 5.559], [10.414, 1.648, 5.844], [6.345, 0.832, 15.038], [9.079, 9.995, 8.523], [3.467, 5.588, 7.398], [7.79, 6.24, 5.198], [2.524, 7.428, 5.572], [0.857, 7.606, 7.51], [3.625, 1.691, 6.649], [9.263, 5.832, 5.78], [10.394, 2.183, 12.732], [7.511, 0.616, 13.823], [0.64, 0.061, 12.126], [6.234, 3.842, 11.523], [6.87, 6.35, 11.65], [1.061, 4.887, 7.747], [1.215, 7.773, 11.765], [0.24, 6.236, 8.14], [2.949, 3.075, 7.136], [9.174, 3.035, 7.877], [0.988, 7.881, 5.908], [7.515, 4.877, 11.306], [2.232, 3.424, 10.889], [4.939, 6.402, 5.249], [7.831, 2.153, 5.819], [0.574, 1.661, 11.32], [0.028, 6.437, 9.762], [4.55, 7.909, 7.33], [5.235, 1.808, 10.272], [6.599, 3.22, 7.877], [0.977, 0.293, 7.791], [2.572, 4.368, 8.01], [6.552, 2.263, 11.148], [0.044, 10.458, 9.037], [10.486, 6.768, 11.38], [7.381, 8.906, 10.353], [10.41, 6.859, 5.188], [7.686, 9.578, 13.391], [3.802, 6.824, 6.364], [7.775, 2.296, 10.073], [9.294, 2.764, 6.254], [7.93, 4.787, 9.709], [5.089, 1.95, 5.982], [6.388, 7.73, 10.906], [2.878, 4.123, 9.588], [7.906, 3.385, 8.854], [2.226, 1.782, 10.985], [3.947, 0.714, 7.883], [4.505, 9.899, 10.086], [9.305, 6.053, 7.404], [10.26, 1.208, 10.005], [6.349, 5.993, 7.359], [0.585, 3.477, 10.92], [4.425, 9.686, 11.692], [7.565, 9.588, 8.853], [6.233, 4.165, 5.423], [0.483, 5.584, 12.335], [6.339, 5.727, 5.753], [6.504, 0.295, 8.628], [4.998, 0.618, 9.153], [1.427, 9.313, 11.405], [2.498, 0.951, 5.738], [7.126, 8.416, 7.834], [6.422, 2.822, 6.29], [9.533, 4.225, 5.528], [9.196, 7.523, 11.974], [5.591, 7.142, 9.622], [4.766, 0.394, 12.683], [2.897, 9.4, 12.001], [5.906, 7.376, 8.065], [1.628, 3.161, 18.678], [6.69, 0.236, 17.182], [5.088, 4.038, 16.999], [8.744, 7.056, 22.384], [5.272, 8.053, 18.72], [1.741, 8.31, 20.799], [2.035, 8.362, 16.902], [1.744, 0.336, 20.994], [3.493, 9.722, 21.283], [5.243, 8.31, 20.801], [7.884, 6.246, 16.384], [10.496, 5.906, 22.807], [3.493, 3.099, 22.754], [8.744, 5.584, 20.997], [10.493, 8.346, 22.756], [5.242, 3.06, 20.798], [6.989, 3.098, 22.753], [6.993, 8.349, 22.759], [3.495, 0.659, 22.808], [2.197, 1.665, 14.09], [3.471, 3.794, 19.139], [10.422, 9.106, 14.132], [3.494, 4.471, 21.283], [10.493, 9.721, 21.285], [2.026, 1.167, 18.13], [8.639, 4.426, 12.318], [10.494, 3.098, 22.752], [6.992, 0.659, 22.812], [1.744, 3.061, 20.798], [8.434, 9.738, 16.981], [9.638, 7.309, 17.518], [3.494, 5.908, 22.81], [0.819, 6.478, 15.62], [8.742, 8.31, 20.801], [5.245, 0.335, 20.993], [0.092, 8.346, 16.073], [0.52, 10.472, 16.199], [5.242, 5.585, 20.994], [1.645, 4.505, 17.075], [6.993, 9.721, 21.287], [5.324, 8.349, 11.971], [1.745, 7.056, 22.381], [5.363, 3.047, 18.573], [4.124, 3.349, 14.54], [3.362, 10.241, 17.423], [8.742, 0.334, 20.998], [6.496, 5.513, 15.237], [5.244, 1.806, 22.381], [6.898, 9.636, 19.127], [8.743, 1.807, 22.383], [5.243, 7.056, 22.383], [6.992, 5.91, 22.807], [10.32, 9.776, 19.018], [4.292, 1.199, 14.392], [10.197, 2.107, 18.04], [10.494, 0.659, 22.808], [1.744, 1.808, 22.381], [7.075, 7.19, 18.006], [5.264, 9.232, 17.085], [2.636, 6.407, 16.88], [6.992, 4.472, 21.283], [7.309, 1.982, 18.035], [10.494, 4.472, 21.282], [3.707, 9.388, 19.173], [6.996, 4.293, 19.143], [8.899, 1.112, 14.504], [8.654, 8.606, 18.653], [1.746, 5.586, 20.991], [8.745, 3.409, 18.572], [3.489, 8.35, 22.753], [8.742, 3.06, 20.799], [0.297, 0.626, 14.228], [4.605, 5.478, 12.346], [0.749, 3.988, 14.396], [7.073, 1.526, 12.498], [2.827, 4.012, 12.285], [4.958, 4.72, 15.445], [2.266, 6.583, 13.562], [4.822, 1.227, 17.711], [9.15, 4.609, 16.704], [3.52, 10.352, 15.438], [10.297, 4.002, 12.614], [4.02, 6.64, 18.218], [8.895, 8.33, 13.507], [2.41, 3.405, 13.944], [3.66, 5.947, 15.263], [0.291, 4.804, 15.928], [10.499, 4.306, 19.22], [8.755, 7.401, 15.025], [0.339, 0.516, 17.875]]}, "structure_after_r2SCAN": {"cell_angstrom": [10.5, 10.5, 28.0], "elements": "Si O O O O O O O O O Si Si O Si O O O O O Si O O Si Si Si O O Si O O O O O Si Si Si Si O O O Si O Si O O Si O Si O O O O O O O Si Si O O Si O Si Si O O Si O O O O O Si Hf Hf O Hf Hf O O O Hf O Hf O O O O O O O O O O O Hf Hf O O O O O O O O O O O Hf O O O Hf O Hf Hf O Hf O O Hf O Hf Hf O O Hf O O Hf O O Hf Hf O Hf O O O Hf O Hf O O Hf Ag O O O Al Ag O O O Al O Al Al O Al O O Al", "tags": "010010000000111110100001100110100011110101010110101010110010011000011110111212122212222222211122112221121221121212111212122211122111212111121221111111111111111111", "positions_angstrom": [[1.001, 0.464, 6.186], [0.955, 9.358, 9.825], [0.733, 9.462, 5.559], [10.414, 1.648, 5.844], [6.322, 0.67, 14.886], [9.079, 9.995, 8.523], [3.467, 5.588, 7.398], [7.79, 6.24, 5.198], [2.524, 7.428, 5.572], [0.857, 7.606, 7.51], [3.625, 1.691, 6.649], [9.263, 5.832, 5.78], [10.338, 2.119, 12.642], [7.48, 0.546, 13.685], [0.666, 0.024, 12.057], [6.207, 3.857, 11.494], [6.858, 6.365, 11.634], [1.061, 4.887, 7.747], [1.214, 7.734, 11.727], [0.24, 6.236, 8.14], [2.949, 3.075, 7.136], [9.174, 3.035, 7.877], [0.988, 7.881, 5.908], [7.492, 4.887, 11.296], [2.238, 3.406, 10.871], [4.939, 6.402, 5.249], [7.831, 2.153, 5.819], [0.577, 1.64, 11.261], [0.056, 6.409, 9.732], [4.55, 7.909, 7.33], [5.209, 1.855, 10.218], [6.599, 3.22, 7.877], [0.977, 0.293, 7.791], [2.572, 4.368, 8.01], [6.52, 2.285, 11.108], [0.044, 10.431, 9.023], [10.489, 6.728, 11.33], [7.366, 8.915, 10.342], [10.41, 6.859, 5.188], [7.647, 9.53, 13.195], [3.802, 6.824, 6.364], [7.768, 2.301, 10.062], [9.294, 2.764, 6.254], [7.926, 4.791, 9.702], [5.089, 1.95, 5.982], [6.367, 7.748, 10.904], [2.886, 4.12, 9.581], [7.906, 3.385, 8.854], [2.23, 1.76, 10.942], [3.947, 0.714, 7.883], [4.528, 9.928, 10.105], [9.305, 6.053, 7.404], [10.253, 1.186, 9.965], [6.349, 5.993, 7.359], [0.588, 3.445, 10.874], [4.426, 9.722, 11.716], [7.565, 9.588, 8.853], [6.233, 4.165, 5.423], [0.447, 5.544, 12.276], [6.339, 5.727, 5.753], [6.504, 0.295, 8.628], [4.999, 0.627, 9.147], [1.444, 9.268, 11.353], [2.498, 0.951, 5.738], [7.126, 8.416, 7.834], [6.422, 2.822, 6.29], [9.533, 4.225, 5.528], [9.173, 7.492, 11.811], [5.577, 7.155, 9.618], [4.694, 0.444, 12.707], [2.906, 9.344, 11.942], [5.906, 7.376, 8.065], [1.451, 2.963, 18.398], [6.548, 0.026, 16.916], [5.217, 4.1, 16.814], [8.572, 6.86, 22.08], [5.09, 7.898, 18.433], [1.568, 8.114, 20.495], [1.873, 8.196, 16.731], [1.571, 0.139, 20.69], [3.32, 9.526, 20.979], [5.07, 8.114, 20.497], [7.694, 6.086, 16.068], [10.324, 5.71, 22.503], [3.32, 2.903, 22.45], [8.571, 5.387, 20.694], [10.321, 8.15, 22.452], [5.069, 2.863, 20.494], [6.817, 2.902, 22.45], [6.82, 8.152, 22.455], [3.322, 0.463, 22.504], [2.094, 1.606, 14.149], [3.314, 3.575, 18.79], [10.332, 9.005, 13.966], [3.321, 4.275, 20.979], [10.321, 9.525, 20.982], [1.875, 0.985, 17.9], [8.603, 4.406, 12.311], [10.321, 2.902, 22.448], [6.82, 0.463, 22.508], [1.571, 2.865, 20.494], [8.297, 9.536, 16.703], [9.449, 7.088, 17.272], [3.321, 5.712, 22.506], [0.668, 6.355, 15.416], [8.57, 8.114, 20.497], [5.073, 0.138, 20.69], [-0.08, 8.202, 15.875], [0.456, 10.288, 16.04], [5.07, 5.389, 20.69], [1.469, 4.348, 16.846], [6.82, 9.525, 20.984], [5.326, 8.379, 11.978], [1.572, 6.859, 22.077], [5.203, 2.873, 18.233], [4.032, 3.24, 14.508], [3.102, 10.002, 17.068], [8.57, 0.138, 20.694], [6.34, 5.463, 14.8], [5.071, 1.61, 22.077], [6.724, 9.438, 18.837], [8.57, 1.61, 22.079], [5.07, 6.86, 22.08], [6.819, 5.713, 22.504], [10.144, 9.556, 18.743], [4.21, 1.076, 14.527], [10.008, 1.9, 17.789], [10.321, 0.462, 22.504], [1.572, 1.612, 22.077], [6.869, 7.031, 17.669], [5.068, 9.093, 16.807], [2.445, 6.243, 16.707], [6.819, 4.276, 20.979], [7.059, 1.747, 17.846], [10.322, 4.275, 20.978], [3.566, 9.281, 18.864], [6.838, 4.09, 18.872], [8.854, 1.026, 14.401], [8.467, 8.383, 18.38], [1.573, 5.39, 20.687], [8.566, 3.22, 18.294], [3.317, 8.153, 22.449], [8.57, 2.864, 20.495], [0.249, 0.537, 14.105], [4.645, 5.478, 12.46], [0.658, 3.9, 14.24], [7.036, 1.5, 12.418], [2.804, 3.975, 12.274], [4.865, 4.652, 15.246], [2.297, 6.668, 13.444], [4.564, 1.189, 16.923], [8.952, 4.452, 16.415], [3.284, 10.022, 15.086], [10.267, 3.955, 12.544], [3.824, 6.474, 18.035], [8.816, 8.268, 13.326], [2.346, 3.323, 13.893], [3.524, 5.83, 15.124], [0.115, 4.697, 15.724], [10.306, 4.117, 18.918], [8.619, 7.278, 14.787], [0.191, 0.332, 17.681]]}, "run_times": ["melt and quench of 2 cells with the learned potential PET-MAD, 64 runs (162 atoms): 2,179 to 6,500 s each on 4 vCPUs (AMD EPYC, Intel Xeon).", "r²SCAN relaxation, 127 runs (162 atoms): 92 to 948 s each on 16 vCPUs (AMD EPYC, Intel Xeon).", "HSE06 single point, 4 runs (162 atoms): 328 to 1,134 s each on 16 vCPUs (AMD EPYC, Intel Xeon)."]}